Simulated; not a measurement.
{"material": "RuAl(110) on SrHfO₃(001) (orthorhombic perovskite structure)", "family": "metal films on oxides and halides", "design": {"metal": "RuAl(110)", "substrate": "SrHfO3(001)"}, "interface": "RuAl(110) on SrHfO₃(001) (orthorhombic perovskite structure)", "metal_structure": "caesium chloride", "model": "A clean film on a clean face, at 0 K. It is strained to a common cell with at least six of its atoms to a layer, and never to a smaller one or a multiple of that, even where the two lattices match, so it usually meets the face at many different sites. The work of adhesion is the work to part them, or twice the metal's surface energy if that is less. The contact angle follows from it by the Young–Dupré equation.", "method": "r²SCAN+rVV10 with PAW at 450 eV, in the DFT code. The learned potential PET-MAD searched for the face's reconstruction and the film's placing, and DFT relaxed the lowest that it found, with the ceramic's lower half held and the film's outer layers rigid. There is no dipole correction. Each material's crystal and surface energy, and an insulator's band edges, were calculated once beforehand, and aren't among this design's timed runs.", "check_against_measurements": {"summary": "The work of adhesion was compared with published wetting, mostly read at second hand (Harding 1970, Ogino 1973, Li 1992, Gladkikh 2015, and others). Nearly all is of liquid drops, whose works were divided by 0.78, the median ratio of the liquids' measured tensions to the calculated surface energies. On 46 pairs, changes were 0.73 J/m² off, against 0.84 for predicting none, but changes of substrate alone were no better than predicting none, and Fe, Co and Ni on silica came out about 1 J/m² too low. So the least change is supported only for a change of metal. A single contact angle, fitted to all pairs, does better, at 0.60. Pairs that reacted in the laboratory were left out, though some are allowed here, such as Ti on MgO. The angle was not scored, and the height and the barrier are unchecked. Three pairs that were found later, on Y₂O₃ and BaTiO₃, were missed by 0.4 to 0.6 J/m², and leave those figures nearly as they are. Only 16 of the listed crystals were compared, so the rest are unchecked, as are films of Sb, Bi and compounds.", "properties": {"work of adhesion": {"bar": "missed, with an error in a change of 0.73 J/m² where at most 0.45 was allowed, and 73% of signs right where 80% were needed", "least_change_taken_as_resolved": "0.8 J/m²"}}, "failed": {"a work of adhesion's change between two substrates": "an error in a change of 0.68 J/m², against a bar of 0.45 and 0.60 for predicting no change"}}, "known_limit": "The work to part is the strained film's, while the metal's surface energy is the unstrained one. The contact angle, the cap on the work of adhesion and any interface energy therefore mix the two, and may be biased where the strain changes the film's area by over 5%, as it does in this cell. The size of that bias wasn't calculated.", "warnings": ["The film is perfectly ordered, and none of its elements is let gather at a face. Its contact angle is only formal."], "work_of_adhesion_J_per_m2": 1.47, "work_to_part_J_per_m2": 1.47, "work_to_part_before_sides_relax_J_per_m2": 2.43, "work_to_part_by_PET_MAD_J_per_m2": 1.19, "contact_angle_degrees": 117, "metal_surface_energy_J_per_m2": 2.7, "ceramic_surface_energy_mean_of_both_faces_J_per_m2": 1.63, "first_layer_above_highest_ceramic_atom_angstrom": 1.82, "first_layer_to_nearest_ceramic_atom": {"Al–O": {"least_angstrom": 2.9, "mean_angstrom": 3.05}, "Al–Sr": {"least_angstrom": 3.36, "mean_angstrom": 3.52}, "Al–Hf": {"least_angstrom": 3.6, "mean_angstrom": 3.95}, "Ru–O": {"least_angstrom": 2.11, "mean_angstrom": 2.17}, "Ru–Sr": {"least_angstrom": 3.46, "mean_angstrom": 3.8}, "Ru–Hf": {"least_angstrom": 2.88, "mean_angstrom": 3.21}}, "in_the_top_angstrom_of_a_cell_of_the_bare_face": "4 O, 2 Sr and 2 Hf", "area_angstrom2": 47.1, "film_principal_strains": [-0.0291, -0.0334], "angle_as_laid_between_film_shortest_in_plane_bond_and_face_shortest_repeat_degrees": 54.6, "k_mesh": [5, 3, 1], "electron_barrier_with_HSE06_edges_eV": 2.31, "ceramic_HSE06_gap_on_its_mesh_eV": 5.88, "barrier_range_over_the_middle_atoms_eV": 0.35, "barrier_definition": "The bulk's HSE06 conduction edge, lined up on the electrostatic potential at the slab's middle atoms, less the slab's r²SCAN+rVV10 Fermi level. The range is the span of those atoms' line-ups. That span is between single sites of a thin, relaxed slab, and isn't the mean's error. In 173 test designs the innermost atoms alone moved the mean by at most about 0.25 eV.", "bulk_HSE06_and_r2SCAN_edges_seconds_on_16_CPUs": 79, "crystals": ["SrHfO₃ is indexed in Pnma, with a = 5.781 Å, b = 8.139 Å, c = 5.754 Å, as DFT relaxed it. It started from the Materials Project's entry mp-3378, which PET-MAD relaxed first.", "RuAl is indexed in Pm-3m, with a = 2.977 Å, as DFT relaxed it. It started from the Crystallography Open Database's entry 1527371, which PET-MAD relaxed first."], "structure_relaxed_by_PET_MAD": {"cell_angstrom": [[5.781, 0.0, 0.0], [0.0, 8.139, 0.0], [0.0, 0.0, 29.845]], "elements": ["O", "O", "O", "Sr", "Hf", "Hf", "Sr", "O", "O", "O", "O", "O", "O", "Sr", "Hf", "Hf", "Sr", "O", "O", "O", "O", "O", "O", "Sr", "Hf", "Hf", "Sr", "O", "O", "O", "O", "O", "O", "Sr", "Hf", "Hf", "Sr", "O", "O", "O", "Al", "Al", "Al", "Al", "Ru", "Ru", "Ru", "Ru", "Al", "Al", "Al", "Al", "Ru", "Ru", "Ru", "Ru", "Al", "Al", "Al", "Al", "Ru", "Ru", "Ru", "Ru", "Al", "Al", "Al", "Al", "Ru", "Ru", "Ru", "Ru"], "positions_angstrom": [[3.882, 8.093, 5.5], [3.882, 4.115, 5.5], [0.201, 2.034, 6.038], [2.731, 6.104, 6.349], [5.54, 0.048, 6.476], [5.539, 4.021, 6.476], [2.749, 2.035, 6.189], [0.145, 6.104, 6.472], [1.655, 3.899, 7.608], [1.655, 0.17, 7.608], [4.643, 0.25, 8.194], [4.643, 3.819, 8.194], [3.046, 6.104, 8.876], [0.161, 2.034, 9.342], [2.835, 8.123, 9.261], [2.835, 4.086, 9.261], [5.63, 6.104, 9.324], [2.79, 2.035, 9.632], [1.257, 4.371, 10.546], [1.257, 7.838, 10.546], [4.124, 7.881, 10.96], [4.124, 4.322, 10.961], [5.7, 2.033, 11.936], [2.771, 6.102, 12.208], [5.761, 8.107, 12.178], [5.761, 4.096, 12.177], [2.983, 2.033, 12.235], [0.126, 6.102, 12.477], [1.663, 3.879, 13.424], [1.662, 0.185, 13.425], [4.569, 0.059, 13.883], [4.571, 3.998, 13.882], [2.905, 6.1, 14.768], [5.828, 2.029, 14.907], [2.87, 0.004, 15.102], [2.872, 4.055, 15.102], [5.757, 6.097, 14.951], [3.022, 2.03, 15.0], [1.029, 4.064, 16.153], [1.028, 8.104, 16.155], [6.616, 6.138, 18.181], [6.618, 10.209, 18.171], [9.514, 6.138, 17.895], [9.509, 10.207, 17.855], [7.998, 8.17, 17.861], [7.998, 4.115, 17.86], [5.263, 8.17, 17.692], [5.263, 4.105, 17.692], [6.618, 8.175, 20.081], [6.619, 4.102, 20.081], [9.528, 8.174, 20.035], [9.528, 4.103, 20.035], [8.102, 6.139, 20.121], [8.103, 10.208, 20.114], [5.156, 6.138, 20.112], [5.154, 10.208, 20.105], [6.627, 6.138, 22.24], [6.627, 10.208, 22.24], [9.517, 6.138, 22.24], [9.517, 10.208, 22.24], [8.072, 8.173, 22.24], [8.072, 4.103, 22.24], [5.182, 8.173, 22.24], [5.182, 4.103, 22.24], [6.627, 8.173, 24.345], [6.627, 4.103, 24.345], [9.517, 8.173, 24.345], [9.517, 4.103, 24.345], [8.072, 6.138, 24.345], [8.072, 10.208, 24.345], [5.182, 6.138, 24.345], [5.182, 10.208, 24.345]]}, "structure_relaxed_by_DFT": {"cell_angstrom": [[5.781, 0.0, 0.0], [0.0, 8.139, 0.0], [0.0, 0.0, 29.845]], "elements": ["O", "O", "O", "Sr", "Hf", "Hf", "Sr", "O", "O", "O", "O", "O", "O", "Sr", "Hf", "Hf", "Sr", "O", "O", "O", "O", "O", "O", "Sr", "Hf", "Hf", "Sr", "O", "O", "O", "O", "O", "O", "Sr", "Hf", "Hf", "Sr", "O", "O", "O", "Al", "Al", "Al", "Al", "Ru", "Ru", "Ru", "Ru", "Al", "Al", "Al", "Al", "Ru", "Ru", "Ru", "Ru", "Al", "Al", "Al", "Al", "Ru", "Ru", "Ru", "Ru", "Al", "Al", "Al", "Al", "Ru", "Ru", "Ru", "Ru"], "positions_angstrom": [[3.882, 8.093, 5.5], [3.882, 4.115, 5.5], [0.201, 2.034, 6.038], [2.731, 6.104, 6.349], [5.54, 0.048, 6.476], [5.539, 4.021, 6.476], [2.749, 2.035, 6.189], [0.145, 6.104, 6.472], [1.655, 3.899, 7.608], [1.655, 0.17, 7.608], [4.643, 0.25, 8.194], [4.643, 3.819, 8.194], [3.046, 6.104, 8.876], [0.161, 2.034, 9.342], [2.835, 8.123, 9.261], [2.835, 4.086, 9.261], [5.63, 6.104, 9.324], [2.79, 2.035, 9.632], [1.257, 4.371, 10.546], [1.257, 7.838, 10.546], [4.12, 7.902, 10.946], [4.119, 4.316, 10.946], [5.744, 2.042, 11.907], [2.757, 6.111, 12.184], [5.755, 8.121, 12.168], [5.755, 4.101, 12.169], [2.98, 2.044, 12.23], [0.066, 6.111, 12.457], [1.676, 3.937, 13.389], [1.676, 0.152, 13.388], [4.582, 0.133, 13.873], [4.581, 3.958, 13.874], [2.953, 6.116, 14.748], [5.91, 2.046, 14.918], [2.872, 0.02, 15.062], [2.872, 4.074, 15.063], [5.762, 6.117, 14.942], [2.898, 2.046, 14.972], [1.03, 4.133, 16.11], [1.029, 8.107, 16.109], [6.594, 6.123, 18.217], [6.597, 10.193, 18.212], [9.518, 6.123, 17.939], [9.512, 10.193, 17.919], [7.988, 8.152, 17.861], [7.988, 4.094, 17.862], [5.252, 8.159, 17.697], [5.252, 4.087, 17.697], [6.607, 8.161, 20.099], [6.607, 4.088, 20.099], [9.515, 8.159, 20.047], [9.515, 4.09, 20.047], [8.085, 6.125, 20.139], [8.086, 10.194, 20.133], [5.144, 6.125, 20.141], [5.142, 10.194, 20.136], [6.612, 6.125, 22.252], [6.612, 10.195, 22.252], [9.502, 6.125, 22.252], [9.502, 10.195, 22.252], [8.057, 8.16, 22.252], [8.057, 4.091, 22.252], [5.167, 8.16, 22.252], [5.167, 4.091, 22.252], [6.612, 8.16, 24.357], [6.612, 4.091, 24.357], [9.502, 8.16, 24.357], [9.502, 4.091, 24.357], [8.057, 6.125, 24.357], [8.057, 10.195, 24.357], [5.167, 6.125, 24.357], [5.167, 10.195, 24.357]]}, "run_times": ["search of a film's placings with PET-MAD (72 atoms): 59 s on 16 vCPUs (AMD EPYC).", "r²SCAN+rVV10 relaxation of a slab, 5 runs (32 to 72 atoms): 34 to 743 s each on 16 vCPUs (AMD EPYC, Intel Xeon).", "r²SCAN+rVV10 levels of a slab (72 atoms): 44 s on 16 vCPUs (AMD EPYC)."]}